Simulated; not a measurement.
{"formula": "LaCoCuSi2", "space_group": "I-4m2", "property": "magnetic moments under pressure", "method": {"name": "r²SCAN, from cells of slightly less and more volume with the shape and atoms relaxed, at 0 K", "program": "dft", "known_error": "In our tests of r²SCAN on three strongly magnetic metals, the net moment's fall with pressure was within 12% of the measured one in two of them, but three times too small in YFe₂, and in 29 crystals whose d ln m/d ln V was 1 or more, another meta-GGA found no magnetic order in half, and typically differed by a factor of two in the rest."}, "notes": ["The remaining notes are on the crystal's structure and ground state.", "r²SCAN puts the magnetic metals Cr, Fe and Co too low in energy beside many of their compounds, so one that has been made can seem unstable, most of all where that element is among its competing phases.", "r²SCAN can give a metal moments that are too large, or that the real one lacks, and can choose the wrong order."], "values": {"log_moment_slope_with_log_volume": 0.77, "hydrostatic_bulk_modulus_GPa": 114}, "structure": {"cell": {"a": 4.108, "c": 9.95}, "sites": [["La", "2a", 0, 0, 0], ["Co", "2c", 0, 0.5, 0.25], ["Cu", "2d", 0, 0.5, 0.75], ["Si", "4e", 0, 0, 0.3734]], "relaxed_in": "r²SCAN", "starting_structure": "a calculated one from the Open Quantum Materials Database"}, "ground_state": {"method": "r²SCAN", "program": "dft", "energy_above_hull_meV_per_atom": 41, "magnetic_order": "ferromagnetic"}, "notes_on_the_results": {"notes": ["With 2% less and more volume (steps of 0.02 in ln V), and the shape and atoms relaxed, in the same magnetic order, the pressure changes by +2.38 and −2.18 GPa, which is a bulk modulus of 114 GPa. Each 1% of volume changes a by 0.34% and c by 0.32%.", "The integral of the spin density's size, which is 0.39 μB per atom, changes by −1.58% when squeezed and by +1.49% when stretched, so d ln m/d ln V is 0.77. The net moment changes by −0.022 and +0.020 μB per formula unit."]}, "run_times": {"this_property": ["r²SCAN relaxation in a fixed cell, 5 runs (5 atoms, 1,125 k-points, spin-polarised): from 14 s to 37 s (both of those: 2 steps) on 16 vCPUs (Intel Xeon), summing to 1.9 min."]}}